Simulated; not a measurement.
{"formula": "Y8GeTe3S3", "space_group": "R-3m", "property": "electric field gradients and quadrupole couplings", "method": {"name": "r²SCAN+rVV10", "program": "dft", "known_error": "In our tests on 74 crystals, 83 quadrupole couplings of various elements lay typically 10% from the measured ones, and within 25% four times in five, though small ones can be far off."}, "notes": ["The gradients are for atoms at rest. Vzz is the tensor's principal value of largest size. A coupling is the size of eQVzz/h, for the isotope's tabulated quadrupole moment Q (Stone, IAEA, INDC(NDS)-0833, 2021). A site's number counts its element's sites in the structure's order.", "Spin–orbit coupling is left out, which can move the gradients at and beside Te. In our tests it moved some heavy elements' by next to nothing, and Bi's in Bi₂Se₃ by over half."], "caution": "Some of these results are doubtful; see the notes after them.", "values": {"sites": {"Y1": {"Vzz_1e21_V_per_m2": -0.16, "asymmetry": 0.0}, "Y2": {"Vzz_1e21_V_per_m2": -2.23, "asymmetry": 0.1}, "Ge": {"Vzz_1e21_V_per_m2": 0.57, "asymmetry": 0.0, "isotope": "73Ge", "quadrupole_coupling_size_MHz": 2.7, "highest_NQR_line_MHz": 0.451}, "Te": {"Vzz_1e21_V_per_m2": -6.75, "asymmetry": 0.61}, "S": {"Vzz_1e21_V_per_m2": -0.72, "asymmetry": 0.87, "Vzz_axis": "at right angles to c", "isotope": "33S", "quadrupole_coupling_size_MHz": 1.21, "highest_NQR_line_MHz": 0.679}}}, "structure": {"cell": {"a": 8.092, "c": 20.75}, "sites": [["Y", "6c", 0, 0, 0.2653], ["Y", "18h", 0.1623, 0.8377, 0.594], ["Ge", "3a", 0, 0, 0], ["Te", "9d", 0.5, 0, 0.5], ["S", "9e", 0.5, 0, 0]], "relaxed_in": "r²SCAN+rVV10", "starting_structure": "a calculated one from the Alexandria database"}, "ground_state": {"method": "r²SCAN+rVV10", "program": "dft", "energy_above_hull_meV_per_atom": 54, "magnetic_order": "none"}, "notes_on_the_results": {"notes": ["By Löwdin's projections, S's p orbital along the axis of Vzz holds 1.56 electrons, and the two across it 1.56 each on average. These counts move charge from anions to cations, so they compare only between sites with like neighbours, and to about 0.03 electron. In our tests an imbalance of under 0.2 electron followed the gradient poorly.", "At Y1, Y2, Ge and Te, a coarser mesh of k-points may change the gradient by up to a quarter, or by 0.04 × 10²¹ V/m² where it is small.", "Where the asymmetry is near 1, Vzz's sign and axis say little."]}, "run_times": {"this_property": ["r²SCAN+rVV10 single point with electric field gradients, 2 runs (15 atoms): 13 s (6×6×6 k-mesh) and 20 s (8×8×8 k-mesh) on 16 vCPUs (AMD EPYC).", "r²SCAN+rVV10 single point (15 atoms, 6×6×6 k-mesh): 19 s on 16 vCPUs (AMD EPYC).", "Together these used 14 vCPU-minutes."]}}